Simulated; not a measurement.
{"formula": "Sc6BiAs2P3", "space_group": "C2/m", "property": "electric field gradients and quadrupole couplings", "method": {"name": "r²SCAN", "program": "dft", "known_error": "In our tests on 74 crystals, 83 quadrupole couplings of various elements lay typically 10% from the measured ones, and within 25% four times in five, though small ones can be far off."}, "notes": ["The gradients are for atoms at rest. Vzz is the tensor's principal value of largest size. A coupling is the size of eQVzz/h, for the isotope's tabulated quadrupole moment Q (Stone, IAEA, INDC(NDS)-0833, 2021, and for Bi arXiv:2503.19488). A site's number counts its element's sites in the structure's order. The gradients are calculated with harder PAW data than usual, which can change the gradients at elements other than Bi by about a tenth.", "Spin–orbit coupling is left out, which can move the gradients at and beside Bi. In our tests it moved some heavy elements' by next to nothing, and Bi's in Bi₂Se₃ by over half."], "caution": "Some of these results are doubtful; see the notes after them.", "structure": {"cell": {"a": 16.929, "b": 3.854, "c": 7.806, "beta": 103.59}, "sites": [["Sc", "4i", 0.167, 0, 0.5874], ["Sc", "4i", 0.1764, 0, 0.0847], ["Sc", "4i", 0.4987, 0, 0.2742], ["Bi", "2a", 0, 0, 0], ["As", "4i", 0.3329, 0, 0.6657], ["P", "2c", 0, 0, 0.5], ["P", "4i", 0.3346, 0, 0.1683]], "relaxed_in": "r²SCAN", "starting_structure": "a calculated one from the Alexandria database"}, "values": {"sites": {"Sc1": {"Vzz_1e21_V_per_m2": -0.05, "asymmetry": 0.29, "isotope": "45Sc", "quadrupole_coupling_size_MHz": 0.266, "highest_NQR_line_MHz": 0.057}, "Sc2": {"Vzz_1e21_V_per_m2": -0.84, "asymmetry": 0.0, "isotope": "45Sc", "quadrupole_coupling_size_MHz": 4.49, "highest_NQR_line_MHz": 0.962}, "Sc3": {"Vzz_1e21_V_per_m2": 0.77, "asymmetry": 0.13, "isotope": "45Sc", "quadrupole_coupling_size_MHz": 4.08, "highest_NQR_line_MHz": 0.873}, "Bi": {"Vzz_1e21_V_per_m2": 14.6, "asymmetry": 0.47, "Vzz_axis": "along b", "isotope": "209Bi", "quadrupole_coupling_size_MHz": 149, "highest_NQR_line_MHz": 24.3}, "As": {"Vzz_1e21_V_per_m2": null}, "P1": {"Vzz_1e21_V_per_m2": 1.47, "asymmetry": 0.42}, "P2": {"Vzz_1e21_V_per_m2": -0.81, "asymmetry": 0.04}}}, "ground_state": {"method": "r²SCAN", "program": "dft", "energy_above_hull_meV_per_atom": 41, "magnetic_order": "none"}, "notes_on_the_results": {"notes": ["In 10²¹ V/m², Vzz comes out as +0.31 (asymmetry 0.24) at As. That isn't given as a value, since it changes much with the k-points.", "At Bi, a coarser mesh of k-points changes the gradient by 7%.", "By Löwdin's projections, Bi's p orbital along the axis of Vzz holds 1.27 electrons, and the two across it 1.32 each on average. These counts move charge from anions to cations, so they compare only between sites with like neighbours, and to about 0.03 electron. In our tests an imbalance of under 0.2 electron followed the gradient poorly.", "At Sc1, Sc2, Sc3, P1 and P2, a coarser mesh of k-points may change the gradient by up to a quarter, or by 0.04 × 10²¹ V/m² where it is small."]}, "run_times": {"this_property": ["r²SCAN single point with electric field gradients, 2 runs (12 atoms, 800 eV cutoff): 29 s (405 k-points) and 30 s (864 k-points) on 16 vCPUs (AMD EPYC).", "r²SCAN single point (12 atoms, 405 k-points): 32 s on 16 vCPUs (Intel Xeon).", "Together these used 24 vCPU-minutes."]}}